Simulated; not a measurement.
{"formula": "Y2In3NpTe6", "space_group": "C2/m", "property": "Bader charges", "method": {"name": "r²SCAN+rVV10, with Bader's analysis of the density", "program": "our DFT code", "known_error": "In our tests on over 100 crystals, our DFT code's and VASP's mean charges of an element differed by 0.01 e in the median, and by about 0.3 e at most, in perchlorates, where our DFT code's match a calculation with all the electrons."}, "notes": ["A Bader charge is not an oxidation state: in a salt it's usually smaller, and in an alloy it also counts how the atoms share the space.", "Our own script averages the atoms' charges, and gives any maximum of the density on a bond between two like atoms of a non-metal or metalloid to those atoms.", "The values leave out spin–orbit coupling.", "The remaining notes are on the crystal's structure and ground state.", "A partly filled 5f shell has several states in r²SCAN, and a calculation can end in one that is up to 0.1 eV per atom above the lowest, with another gap and another ranking of the magnetic orders.", "The ground state's moments on neptunium are the spins alone, without the orbital moments that spin–orbit coupling brings. The real moments on neptunium, and their order, may be quite different, or they may vanish.", "The ground state's band edges weren't searched for again with spin–orbit coupling, so its gap with that may be too wide. The ground state's two gaps alone don't show whether spin–orbit coupling has inverted the bands.", "r²SCAN+rVV10 can choose the wrong magnetic order, or give one to a crystal that really has none."], "caution": "The crystal's structure or ground state is in some doubt; see the notes after the results.", "structure": {"cell": {"a": 7.643, "b": 13.226, "c": 8.419, "beta": 107.58}, "sites": [["Y", "4g", 0, 0.1668, 0], ["In", "2c", 0, 0, 0.5], ["In", "4h", 0, 0.3348, 0.5], ["Np", "2b", 0, 0.5, 0], ["Te", "4i", 0.2343, 0, 0.2217], ["Te", "8j", 0.2444, 0.3305, 0.2238]], "relaxed_in": "r²SCAN+rVV10", "starting_structure": "a calculated one from the Alexandria database"}, "values": {"mean_charges_e": {"Y": 1.83, "In": 0.56, "Np": 1.62, "Te": -1.16}, "mean_basin_volumes_Å3": {"Y": 16.8, "In": 29.7, "Np": 23.9, "Te": 43.2}}, "ground_state": {"method": "r²SCAN+rVV10", "program": "our DFT code", "energy_above_hull_meV_per_atom": 26, "magnetic_order": "antiferromagnetic"}, "notes_on_the_results": {"notes": ["The remaining notes are on the crystal's structure and ground state.", "In r²SCAN+rVV10, a gap as narrow as this crystal's is often half the real one, or less."]}, "run_times": {"this_property": ["Our DFT code, r²SCAN+rVV10 single point with Bader charges, with its SCF unconverged (24 atoms, 48 k-points, spin-polarised): 7.2 min on 16 vCPUs (AMD EPYC).", "Our DFT code, r²SCAN+rVV10 single point with Bader charges (24 atoms, 48 k-points, spin-polarised): 40 min on 32 vCPUs (Intel Xeon).", "Together these used 23 vCPU-hours."]}}